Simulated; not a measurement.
{"formula": "AgSbO3", "space_group": "R-3", "property": "effective masses", "method": {"name": "r²SCAN without spin–orbit coupling or phonons, as the bare bands' conductivity masses, averaged over each edge's carriers at 300 K", "program": "The DFT code and BoltzTraP2 26.3.1"}, "notes": ["A carrier's mass is the harmonic mean over directions.", "The distance to the next band is the least at one k-point, among the states within 0.1 eV of the edge.", "Spin–orbit coupling on its heavy atoms can change the masses markedly.", "Coordinates of k are in the reciprocal axes of the conventional cell.", "The remaining notes are on the crystal's structure and ground state.", "A real form can lie above another if it is made at high pressure or temperature. DFT can also misrank two forms, as r²SCAN puts rutile above anatase, and hcp Co above bcc.", "r²SCAN puts Cu's and Ag's filled d levels too high, so such a compound's gap is typically 0.8 to 1.5 eV too narrow, and can close."], "caution": "Some of these results are doubtful; see the notes after them.", "values": {"electron_mass_mₑ": 0.26, "electron_masses_by_direction_mₑ": {"in the ab plane": 0.26, "along c": 0.28}, "electron_density_of_states_mass_mₑ": 0.26, "effective_density_of_conduction_states_at_300_K_per_cm3": 3.3e+18, "conduction_bottom_at": "Γ", "distance_to_the_next_conduction_band_eV": 4.2, "hole_mass_mₑ": 2.5, "hole_masses_by_direction_mₑ": {"in the ab plane": 3.6, "along c": 1.5}, "hole_density_of_states_mass_mₑ": 9.6, "effective_density_of_valence_states_at_300_K_per_cm3": 7.4e+20, "valence_top_at": "near k = (0.28, −0.09, 0.53)", "distance_to_the_next_valence_band_eV": 0.0}, "structure": {"cell": {"a": 5.341, "c": 16.773}, "sites": [["Ag", "6c", 0, 0, 0.1392], ["Sb", "6c", 0, 0, 0.3371], ["O", "18f", 0.0068, 0.3883, 0.9333]], "relaxed_in": "r²SCAN", "starting_structure": "a calculated one from the Materials Project"}, "ground_state": {"method": "r²SCAN", "program": "dft", "energy_above_hull_meV_per_atom": 19, "magnetic_order": "none"}, "notes_on_the_results": {"notes": ["The gap of these bands, 0.67 eV, is well under HSE06's with spin–orbit coupling, 1.79, so a light band's mass is probably too light.", "The remaining notes are on the crystal's structure and ground state.", "The crystal lies 19 meV per atom above another structure of this formula, a measured one (COD 4336321) in space group Fd-3m."], "on_the_method": {"known_error": "These bands' gap is far from HSE06's, which our tests don't cover, and a light band's mass can then be off by a factor of two or more."}}, "run_times": {"this_property": ["r²SCAN single point with band energies, 2 runs (10 atoms, 196 k-points): 9 s (bands at 1 k-point) and 10 s (bands at 74 k-points) on 4 vCPUs (AMD EPYC).", "r²SCAN single point with band energies, 4 runs (10 atoms, 196 k-points): from 6 s (bands at 283 k-points) to 9 s (bands at 320 k-points) on 16 vCPUs (AMD EPYC), summing to 29 s.", "BoltzTraP2, band interpolation and Boltzmann transport (10 atoms, 4 bands, 596 irreducible k-points): 8 s on 4 vCPUs (AMD EPYC).", "Together these used 9.5 vCPU-minutes."]}}